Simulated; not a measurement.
{"formula": "CaLaMg2Au4", "space_group": "P4/mmm", "property": "Bader charges", "method": {"name": "r²SCAN, with Bader's analysis of the density", "program": "our DFT code", "known_error": "In our tests on over 100 crystals, our DFT code's and VASP's mean charges of an element differed by 0.01 e in the median, and by about 0.3 e at most, in perchlorates, where our DFT code's match a calculation with all the electrons."}, "notes": ["Sites are numbered by element in the order of the structure's list, and are given only where an element's atoms differ by 0.05 e or more.", "A Bader charge is not an oxidation state: in a salt it's usually smaller, and in an alloy it also counts how the atoms share the space.", "Our own script averages the atoms' charges, and gives any maximum of the density on a bond between two like atoms of a non-metal or metalloid to those atoms.", "Electrons between the atoms, as in an electride, count as an atom's unless the density has a maximum there.", "The values leave out spin–orbit coupling."], "structure": {"cell": {"a": 5.001, "c": 7.009}, "sites": [["Ca", "1a", 0, 0, 0], ["La", "1d", 0.5, 0.5, 0.5], ["Mg", "1b", 0, 0, 0.5], ["Mg", "1c", 0.5, 0.5, 0], ["Au", "4i", 0, 0.5, 0.2368]], "relaxed_in": "r²SCAN", "starting_structure": "a calculated one from the Open Quantum Materials Database"}, "values": {"mean_charges_e": {"Ca": 1.4, "La": 1.56, "Mg": 1.49, "Au": -1.48}, "charges_of_unlike_sites_e": {"Mg1": 1.47, "Mg2": 1.52}, "mean_basin_volumes_Å3": {"Ca": 12.6, "La": 20.6, "Mg": 7.6, "Au": 31.7}}, "ground_state": {"method": "r²SCAN", "program": "our DFT code", "energy_above_hull_meV_per_atom": 67, "magnetic_order": "none"}, "run_times": {"this_property": ["Our DFT code, r²SCAN single point with Bader charges (8 atoms, 490 k-points): 15 s on 4 vCPUs (AMD EPYC)."]}}